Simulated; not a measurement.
{"formula": "Mg3PdAu2Ga3", "space_group": "P-62m", "property": "surface energy and work function", "of": {"face": "(1 1 -2 1)", "terminations": ["Pd, with Ga at 0.12 Å beneath it as cut", "2 Au, with 2 Mg at 0.29 Å beneath it as cut"]}, "method": {"name": "r²SCAN on a slab", "program": "dft", "known_error": "In our r²SCAN tests, work functions were 0.2 eV too low on average and up to 0.7 (37 faces of 16 crystals), and five elements' mean surface energies within 21% of measurement; compounds' are untested."}, "notes": ["The surface stress is rough: in our test on one face of a metal, it went from 0.8 to 1.9 N/m with the mesh and the thickness.", "The slab's two sides differ, so its energy and stress are their means, and any pair of numbers is in the order of the terminations.", "The slab is bare and stoichiometric. A learned potential (PET-OMat) chose its cut and starting positions, from which r²SCAN relaxed it, with its middle held. A reconstruction may have been missed, and no other thickness was tried.", "The values leave out spin–orbit coupling."], "values": {"mean_surface_energy_J_per_m2": 0.91, "work_function_eV": [4.11, 4.01], "mean_tensile_surface_stress_averaged_over_directions_N_per_m": 1.1, "outer_atoms_move_out_from_slab_middle_A": [{"Pd": -0.33}, {"Au": -0.18}]}, "structure": {"cell": {"a": 7.364, "c": 3.284}, "sites": [["Mg", "3f", 0.381, 0, 0], ["Pd", "1a", 0, 0, 0], ["Au", "2d", "1/3", "2/3", 0.5], ["Ga", "3g", 0.7251, 0, 0.5]], "relaxed_in": "r²SCAN", "starting_structure": "a calculated one from the Open Quantum Materials Database", "slab": {"atoms": 45, "thickness_A": 12.3, "surface_cell": {"a": 8.06, "b": 8.06, "gamma": 104.5}}}, "ground_state": {"method": "r²SCAN", "program": "dft", "energy_above_hull_meV_per_atom": 0, "magnetic_order": "none"}, "notes_on_the_results": {"notes": ["The cut breaks 14.3 Mg–Ga (3.00 to 3.02 Å), 9.5 Mg–Au (2.83 Å), 4.8 Ga–Ga (3.28 Å), 4.8 Mg–Mg (3.28 Å), 4.8 Pd–Ga (2.61 Å), 3.2 Au–Au (3.28 Å), 3.2 Au–Ga (2.70 Å) and 1.6 Mg–Pd (2.81 Å) bonds per nm², for the two new faces together.", "Another cut of this face gives 0.99 J/m², as the mean of its two sides."]}, "run_times": {"this_property": ["The learned potential PET-OMat, first guess at the structure, which DFT may not use (9 atoms): 13 s on 4 vCPUs (AMD EPYC).", "The learned potential PET-OMat, screening and relaxations of candidate slabs, 3 runs (at most 112 atoms): from 34 s (1 face) to 2.7 min (10 faces) on 16 vCPUs, summing to 4.8 min.", "r²SCAN relaxation in a fixed cell, 5 runs (cell with vacuum): from 16 s (18 atoms, 55 k-points, 6 steps) to 6.2 min (90 atoms, 15 k-points, 6 steps) on 16 vCPUs (AMD EPYC), summing to 10 min.", "r²SCAN single point, 7 runs: from 26 s (18 atoms, 136 k-points, cell with vacuum) to 5.4 min (90 atoms, 28 k-points, cell with vacuum) on 16 vCPUs, summing to 12 min.", "r²SCAN single point, 3 runs (9 atoms): from 90 s (1,323 k-points) to 1.9 min (1,496 k-points) on 4 vCPUs (Intel Xeon), summing to 5.2 min.", "Together these used 7.7 vCPU-hours.", "These runs were for 5 cuts of its faces together."]}}